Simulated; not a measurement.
{"reaction": "[GeCl(OH)₄]⁻ + 2 H⁺ + 2 e⁻ ⇌ [GeCl(OH)₂]⁻ + 2 H₂O", "what": "Reduction of Ge(IV) with 1 × chloride, at a net charge of −1, to Ge(II), with a proton for each electron", "ligand": {"name": "chloride", "as_a_neutral_molecule": "HCl", "SMILES_without_its_movable_protons,_and_with_its_donors_numbered": "[Cl-:1]"}, "about": "An equilibrium in water at 25 °C and infinite dilution, of the sort that decides what wet etches, cleans and polishes dissolve and keep in solution. A complex here has one central atom, and is given in its lowest form found, with whatever number of bound waters that has. Ions and ligands are crossed to fill series, so many of these species would really precipitate, polymerise or react further, or form too slowly to be seen, and none of that is considered.", "series": ["Reduction of M(IV) with 1 × chloride, at a net charge of −1, to M(II), with a proton for each electron", "Reduction of Ge(IV) with 1 × L, at a net charge of −1, to Ge(II), with a proton for each electron", "Reduction of Ge(IV) with n × chloride, at a net charge of −1, to Ge(II), with a proton for each electron", "Reduction of Ge(IV) with 1 × chloride, at a net charge of q, to Ge(II), with a proton for each electron"], "method": {"solvent": "There are two models of the water, both inside a continuum. The fuller one gives each solute 12 explicit outer waters, beyond any that are bound to its centre. The other has no outer waters. The continuum has no hydrogen bonds, and hydrates small or highly charged ions too weakly, so without outer waters a reaction that neutralises charge is often too favourable by many powers of ten.", "structures": "The learned potential OrbMol-v2, with a cheap continuum and corrections from DFT, searched the number of bound waters, the donors, the protons' places, the shape and the conformation. The lowest forms were then relaxed in B3LYP-D4 by PySCF, in C-PCM water with SMD's radii, with def2-SVP on H to F, def2-TZVP on heavier atoms (less the main groups' f functions), and diffuse functions on N, chalcogens and halogens. They were ranked by their free energy in ωB97M-V, the main method, less 8 kJ/mol for each bound water, which is our estimate of its gain from outer waters. The lowest was given outer waters, as were any close second and any likely form with one or two more bound waters, which may last only among outer ones. The lowest of those was then taken, by that method and the potential's vibrations, or by DFT's own where those were in doubt. It's used in every method. The model with no outer waters uses the form from which that cluster was begun, which needn't be its own lowest. Except under its clusters, a species is described below as it is with no outer waters.", "outer_waters": "The learned potential searched about 250 arrangements of the outer waters on that form, and B3LYP-D4 relaxed the whole of the likeliest cluster in which the solute keeps its protons and ligands. Its vibrations are from one-sided differences of DFT's forces, less the potential's estimate of their anharmonic error. A solute X has the chemical potential of X(H₂O)₁₂, less that of (H₂O)₁₂ at a twelfth of the liquid's concentration. One minimum so stands for the liquid's many arrangements. Bound waters may come off as it relaxes, which leaves more than 12 outer ones, and those further ones are subtracted at water's own chemical potential. The solute's conformation isn't searched again among the waters, so it may keep an inner hydrogen bond that they would really open. A free ligand, or an ion with only water's ligands, usually has the mean of two or three independent searches. Any CCSD(T) value with outer waters is ωB97M-V's, plus what CCSD(T) changes in the reaction without them, in which each proton is for this counted as H₃O⁺ less H₂O. There is none if a species has another form among the waters.", "free_energies": "All methods share the terms for nuclear motion: a rigid rotor with B3LYP-D4's unscaled harmonic vibrations, from differences of its forces, with Grimme's free-rotor entropy for modes under about 100 cm⁻¹. Small imaginary wavenumbers, which waters' nearly free turns often give, count as real. The terms include the spin's multiplicity and the symmetry number, which for a complex and its clusters is that of its donors on the nearest ideal polyhedron, halved if it's chiral and its ligand isn't. A linear complex has the whole molecule's, if that is larger. Other forms, conformers and orbital degeneracy aren't counted. Solutes are at 1 mol/L, and water is the pure liquid.", "energies": "Final energies are single points by PySCF, in the def2-TZVPD basis with density fitting, in SMD's continuum of water at 25 °C, with SMD18's radii for Br and I and at least 2 Å for each metal. Elements past Kr have def2's scalar-relativistic core potentials, and there is no other relativity, no spin–orbit coupling and no counterpoise correction. The second continuum is C-PCM, with 1.2 times the van der Waals radii (1.32 Å for H, and at least 2.4 Å for metals) and no surface tensions. The values in a vacuum are on the same structures. There most ions with two or more negative charges don't bind their last electrons, which only the basis holds in. CCSD(T) is a composite estimate of its basis limit in a vacuum, with ωB97M-V's solvation energy added: Hartree–Fock in quadruple zeta, MP2's correlation extrapolated from triple and quadruple zeta (both by PySCF), and Psi4's DLPNO-CCSD(T) less its local MP2 in triple zeta, with its normal cut-offs, but for a tight one on pairs and looser ones on triples. The bases are jun-cc-pV(n+d)Z for H, B to F and Al to Cl, cc-pwCVnZ for the d block, and aug-cc-pwCVnZ less its highest diffuse shell for the heavier p block, with core potentials from Cu on. The d block's outer cores and the heavier p block's d shells are correlated, and other cores are frozen. On 14 small reactions of ours, the local approximation was 0.014 eV (0.6% of their mean size) from canonical CCSD(T) on average, and at most 0.04 eV (3%), and bound every complex a little too weakly.", "water": "With outer waters, a water molecule's chemical potential is the step from (H₂O)₁₂ to (H₂O)₁₃, by the means of about 16 searches of each. Without them, it's that of one molecule in the continuum, at 55.34 mol/L.", "electrons": "The electron is at the standard hydrogen electrode, with H₂ gas at 1 bar calculated in the same method.", "properties": "Charges, spins and Wiberg's bond orders are of ωB97M-V's orbitals in SMD, in intrinsic atomic orbitals that are built on the free atoms' Hartree–Fock orbitals. The frontier levels are that calculation's too, where the lowest empty one is often a diffuse state, and the dipole is about the centre of mass.", "tests": "Of 464 species that were searched again with twice the starts, 13 came out over 14 kJ/mol lower with outer waters, which is 2.5 powers of ten in a constant, and 13 as much higher. The largest fall was 25 kJ/mol. Of 925 searches of outer waters on ions that had several, 1 ended over 25 kJ/mol above their middle one, or the lower of two. Such a stray is left out, but wouldn't be noticed in a complex with a ligand, which nearly always has only one. In 189 reactions with no outer waters, ωB97M-V/def2-QZVPPD was 2.9 kJ/mol from the main method on average (4.2% of their free energies' mean size). In 189 reactions with no outer waters, ωB97M-V by Psi4 was 0.9 kJ/mol from the main method on average (1.3% of their free energies' mean size).", "runs": "The runs below include those on rival forms, whose warnings needn't apply to the forms that are used."}, "no_value_with_outer_waters": "No cluster of [GeCl(OH)₄]⁻ lasted in DFT: in 5 attempts, a ligand came off the centre.", "results": [{"model": "with no outer waters", "equation": "[GeCl(OH)₄]⁻ + 2 H⁺ + 2 e⁻ ⇌ [GeCl(OH)₂]⁻ + 2 H₂O", "known_error": "Against 76 potentials that were measured, or follow from measured constants, ωB97M-V's values with no outer waters were 0.47 V off on average (83% of their mean size), with a mean error of +0.43. The other methods' average misses were: PBE0-D3(BJ) 0.36, r²SCAN-D4 0.27, LC-ωPBE-D3(BJ) 0.44, CCSD(T) 0.29 (on 12). Between like-charged cases that differ only in the ion or the ligand, the 104 changes were off by 29% of their measured mean size, and 99% of the 83 of 0.2 V or more had the right sign. Within one oxidation state, the 46 changes were off by 18% of their measured mean size, and 100% of the 35 of 0.2 V or more had the right sign. The check of ωB97M-V, whose marks were 0.3 V, 50% and 85%, was missed. For the 6 with this case's charges, the mean error was +0.29, with a standard deviation of 0.45. For the 6 with this ligand, the mean error was +0.51, with a standard deviation of 0.38. Too few have this ion to give an error for those.", "standard potential against the hydrogen electrode, in V": {"ωB97M-V": -0.12, "PBE0-D3(BJ)": -0.11, "r²SCAN-D4": -0.23, "LC-ωPBE-D3(BJ)": -0.21, "CCSD(T)": -0.06}, "agreement": "The 5 methods agree in sign, and span 0.17, or 142% of ωB97M-V's value. They share the structures and the model of the water, whose errors aren't in that spread.", "in_another_continuum": {"ωB97M-V in C-PCM": -0.14}}], "change_per_unit_of_pH_V": -0.059, "free_energy's_parts_kJ_per_mol, with H₂ as the reductant": {"ωB97M-V energy in a vacuum": 85.6, "ωB97M-V SMD solvation": -48.7, "B3LYP-D4 nuclear motion, with spin and symmetry": -13.8, "total with no outer waters": 23.1}, "species": [{"species": "[GeCl(OH)₄]⁻", "spin": "singlet", "coordination_number": 5, "shape": "trigonal bipyramidal", "opposite_each_other": ["Cl and OH"], "bonds_to_the_centre": [{"donor": "Cl", "B3LYP-D4_lengths_Å": [2.622], "ωB97M-V_bond_orders": [0.37]}, {"donor": "OH", "B3LYP-D4_lengths_Å": [1.796, 1.8, 1.804, 1.827], "ωB97M-V_bond_orders": [0.74, 0.73, 0.72, 0.67]}], "ωB97M-V_charges_e": {"Ge": 1.66, "Cl": -0.68, "OH, on average": -0.49}, "most_positive_proton": {"on": "O", "ωB97M-V_charge_e": 0.404, "B3LYP-D4_bond_length_Å": 0.972}, "ωB97M-V_levels_eV": {"highest filled": -9.873, "lowest empty": 0.592}, "ωB97M-V_dipole_D": 3.8, "ωB97M-V_SMD_solvation_energy_kJ_per_mol": -259.6, "CCSD_T1_diagnostic": 0.0128, "B3LYP-D4_zero_point_energy_kJ_per_mol": 145.3, "symmetry_number": 3, "searched": {"relaxations by the learned potential": 264, "constitutions ranked by DFT": 6, "forms that DFT began to relax": 5}, "B3LYP-D4_harmonic_wavenumbers_cm⁻¹": "41 119 136 194 222 231 271 281 292 313 387 399 598 632 660 674 894 940 963 981 3744 3749 3760 3805", "B3LYP-D4_atoms_Å": "Ge 0.000 0.000 0.000; Cl 1.489 -0.233 2.145; O -1.185 0.717 1.143; O 0.247 -1.779 -0.120; O 1.339 1.047 -0.605; O -1.163 0.139 -1.402; H -0.781 0.742 2.027; H 0.850 -2.057 0.591; H 1.075 1.404 -1.470; H -0.843 -0.348 -2.177"}, {"species": "[GeCl(OH)₂]⁻", "spin": "singlet", "coordination_number": 3, "shape": "trigonal pyramidal", "bonds_to_the_centre": [{"donor": "Cl", "B3LYP-D4_lengths_Å": [2.482], "ωB97M-V_bond_orders": [0.59]}, {"donor": "OH", "B3LYP-D4_lengths_Å": [1.877, 1.892], "ωB97M-V_bond_orders": [0.74, 0.71]}], "ωB97M-V_charges_e": {"Ge": 0.71, "Cl": -0.61, "OH, on average": -0.55}, "most_positive_proton": {"on": "O", "ωB97M-V_charge_e": 0.384, "B3LYP-D4_bond_length_Å": 0.97}, "ωB97M-V_levels_eV": {"highest filled": -8.31, "lowest empty": 1.122}, "ωB97M-V_dipole_D": 3.71, "ωB97M-V_SMD_solvation_energy_kJ_per_mol": -246.7, "CCSD_T1_diagnostic": 0.0144, "B3LYP-D4_zero_point_energy_kJ_per_mol": 68.4, "symmetry_number": 1, "searched": {"relaxations by the learned potential": 132, "constitutions ranked by DFT": 4, "forms that DFT began to relax": 7}, "B3LYP-D4_harmonic_wavenumbers_cm⁻¹": "134 154 201 233 244 280 493 532 787 835 3760 3786", "B3LYP-D4_atoms_Å": "Ge 0.000 0.000 0.000; Cl 1.416 -1.940 -0.625; O 0.107 -0.294 1.866; O -1.650 -0.887 -0.121; H -1.754 -1.565 0.567; H 0.933 0.072 2.220", "its_clusters_with_outer_waters": [{"hydrogen_bonds_given_to_the_outer_waters": 2, "hydrogen_bonds_taken_from_them": 6, "ωB97M-V_charge_on_them_e": -0.3, "B3LYP-D4_bonds_to_the_centre_Å": {"Cl": [2.513], "OH": [1.881, 1.896]}, "ωB97M-V_chemical_potential_less_that_with_no_outer_waters_kJ_per_mol": 7.6}], "the_first_cluster's_B3LYP-D4_atoms_Å": "Ge 0.000 0.000 0.000; Cl 2.067 -1.063 -0.955; O 0.337 -0.539 1.786; O -1.128 -1.462 -0.356; H -0.801 -2.361 -0.108; H 1.010 0.044 2.219; O -0.289 -4.026 0.314; H 0.120 -3.791 1.187; H -1.062 -4.567 0.534; O 0.881 -3.045 2.551; H 0.679 -2.108 2.274; H 0.382 -3.162 3.391; O 3.401 -2.765 1.481; H 3.058 -2.315 0.683; H 2.583 -2.988 1.983; O -1.787 -0.803 3.428; H -1.898 0.009 3.946; H -0.998 -0.636 2.840; O -2.065 -1.278 -2.904; H -2.599 -0.451 -2.870; H -1.756 -1.403 -1.971; O 0.498 -0.846 -3.877; H -0.433 -0.975 -3.573; H 1.025 -0.930 -3.061; O 4.455 -0.634 2.829; H 4.108 -1.443 2.371; H 4.779 -0.950 3.687; O -0.835 -3.032 4.751; H -1.228 -2.203 4.385; H -0.430 -2.770 5.591; O -3.378 -0.967 1.101; H -2.608 -1.232 0.536; H -2.977 -0.900 1.995; O -3.514 1.101 -2.676; H -4.445 1.022 -2.930; H -3.529 1.271 -1.700; O 2.275 1.012 2.994; H 2.075 1.161 3.930; H 3.080 0.432 2.993; O -3.453 1.548 0.036; H -2.564 1.897 0.210; H -3.456 0.654 0.469"}], "run_times": ["a search by a learned potential (OrbMol-v2, with a cheap continuum), with single points by B3LYP-D4 in C-PCM water in PySCF, 2 runs (3 to 10 atoms): 18 to 87 s each on 8 vCPUs (AMD EPYC).", "relaxation of the likeliest forms by B3LYP-D4 in C-PCM water, in PySCF, 3 runs (3 to 10 atoms): 17 to 298 s each on 4 vCPUs (AMD EPYC).", "a search by a learned potential (OrbMol-v2, with a cheap continuum), with single points and forces by B3LYP-D4 in C-PCM water in PySCF, 2 runs (9 to 13 atoms): 56 to 96 s each on 8 vCPUs (AMD EPYC).", "vibrations by B3LYP-D4 in C-PCM water, in PySCF, 4 runs (2 to 10 atoms): 5 to 185 s each on 4 vCPUs (AMD EPYC).", "def2-TZVPD single points in PySCF, in four functionals in SMD water, and in ωB97M-V also in C-PCM and a vacuum, 7 runs (2 to 10 atoms): 5 to 160 s each on 4 vCPUs (AMD EPYC).", "a search for forms with more bound waters by a learned potential (OrbMol-v2, with a cheap continuum), with single points by B3LYP-D4 in C-PCM water in PySCF, 2 runs (9 to 13 atoms): 21 to 27 s each on 8 vCPUs (AMD EPYC, Intel Xeon).", "a search of outer waters by a learned potential (OrbMol-v2, with a cheap continuum), 2 runs (42 to 46 atoms): 590 to 718 s each on 32 vCPUs (AMD EPYC).", "relaxation with outer waters by B3LYP-D4 in C-PCM water, in PySCF, 2 runs (42 to 46 atoms): 310 to 727 s each on 16 vCPUs (AMD EPYC, Intel Xeon).", "vibrations with outer waters by B3LYP-D4 in C-PCM water, in PySCF (42 atoms): 1,743 s on 32 vCPUs (Intel Xeon).", "def2-TZVPD single points in PySCF, in three functionals in SMD water (42 atoms): 564 s on 16 vCPUs (AMD EPYC).", "relaxation by B3LYP-D4 in C-PCM water, in PySCF (2 atoms): 17 s on 4 vCPUs (AMD EPYC)."]}